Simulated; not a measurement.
{"series": "Core levels after adsorption of the compounds MF6 on bare RuAl(110)", "what_changes": "the central atom M", "about": "These values are gathered from the members' own records, and the series may have further members that aren't given here. A pair of members is compared in the methods that have both. The methods disagree on it if two put it in opposite orders, each by more than any stated margin, and it's otherwise too close to tell if one is within that margin. Signs are counted likewise. A percentage is null where the mean size is within the margin. Agreement between methods doesn't show that they're right.", "quantities": [{"quantity": "shift of the named atom's line from the free molecule's, in eV", "methods_and_checks": ["Plane-wave PAW DFT in VASP 6.6.1, as the difference of total energies with and without a core hole, corrected on a surface for the hole's periodic images. Each functional takes the same structure, which r²SCAN+rVV10 in our DFT code relaxed, mostly from a learned potential's proposal. Each element's binding energies are tied to one measured line, so the functionals' agreement on their size shows little, and it's their changes between members that test them. The runs have a frozen core, and on our test molecules r²SCAN's 2p shifts of Al, Si, P and S were on average 6 to 7% larger than all-electron PySCF's, by up to 0.6 eV, and some metals' were off by as large a share or more. A small shift whose initial- and final-state parts nearly cancel can be off by a larger one. A member with unlike atoms of an element gives the sort that its note names. Unless the quantity names an element, that atom can be of another element from one member to the next, as the one that binds comes first. Outside metals each face has its own zero, its vacuum level, so a change of binding energy between faces includes that of their potentials, and spectra wouldn't show it as it stands. Members can differ in their site and coverage, and their own records have the known errors."], "members": [{"member": "MoF6", "note": "3d5/2 of Mo in MoF6, bonded to 6 F, and to Ru of the surface; counted from free MoF6's Mo bonded to 6 F; its own record has a doubt; its sort is unchecked against measurements", "r²SCAN": -8.71, "RPBE": -8.27, "PBEsol": -8.04}, {"member": "WF6", "note": "4f7/2 of W in WF6, bonded to 6 F, and to Ru of the surface; counted from free WF6's W bonded to 6 F; its own record has a doubt; its sort is unchecked against measurements", "r²SCAN": -7.12, "RPBE": -6.71, "PBEsol": -6.53}], "agreement": {"margin": 0.1, "all methods": {"on_each_member's_sign": {"agree": 2, "disagree": 0}, "on_each_pair's_order": {"agree": 1, "disagree": 0}}, "RPBE against r²SCAN": {"on_each_member's_sign": {"agree": 2, "disagree": 0}, "on_each_pair's_order": {"agree": 1, "disagree": 0}, "mean_difference": 0.425, "mean_absolute_difference_as_percent_of_the_mean_size": 5.4, "mean_absolute_difference_in_changes_between_members_as_percent_of_their_mean_size": 1.9}, "PBEsol against r²SCAN": {"on_each_member's_sign": {"agree": 2, "disagree": 0}, "on_each_pair's_order": {"agree": 1, "disagree": 0}, "mean_difference": 0.63, "mean_absolute_difference_as_percent_of_the_mean_size": 8.0, "mean_absolute_difference_in_changes_between_members_as_percent_of_their_mean_size": 5.0}}}, {"quantity": "F 1s binding energy from the Fermi level, in eV", "methods_and_checks": ["Plane-wave PAW DFT in VASP 6.6.1, as the difference of total energies with and without a core hole, corrected on a surface for the hole's periodic images. Each functional takes the same structure, which r²SCAN+rVV10 in our DFT code relaxed, mostly from a learned potential's proposal. Each element's binding energies are tied to one measured line, so the functionals' agreement on their size shows little, and it's their changes between members that test them. The runs have a frozen core, and on our test molecules r²SCAN's 2p shifts of Al, Si, P and S were on average 6 to 7% larger than all-electron PySCF's, by up to 0.6 eV, and some metals' were off by as large a share or more. A small shift whose initial- and final-state parts nearly cancel can be off by a larger one. A member with unlike atoms of an element gives the sort that its note names. Unless the quantity names an element, that atom can be of another element from one member to the next, as the one that binds comes first. Outside metals each face has its own zero, its vacuum level, so a change of binding energy between faces includes that of their potentials, and spectra wouldn't show it as it stands. Members can differ in their site and coverage, and their own records have the known errors."], "members": [{"member": "MoF6", "note": "1s of F in MoF6, bonded to Mo, and to Al of the surface; the mean of 2 at 684.23 and 2 at 684.79 in r²SCAN; its own record has a doubt; its sort is unchecked against measurements", "r²SCAN": 684.51, "RPBE": 684.42, "PBEsol": 684.55}, {"member": "WF6", "note": "1s of F in WF6, bonded to W, and to Al of the surface; the mean of 2 at 684.55 and 2 at 685.05 in r²SCAN; its own record has a doubt; its sort is unchecked against measurements", "r²SCAN": 684.8, "RPBE": 684.74, "PBEsol": 684.85}], "agreement": {"margin": 0.1, "all methods": {"on_each_member's_sign": {"agree": 2, "disagree": 0}, "on_each_pair's_order": {"agree": 1, "disagree": 0}}, "RPBE against r²SCAN": {"on_each_member's_sign": {"agree": 2, "disagree": 0}, "on_each_pair's_order": {"agree": 1, "disagree": 0}, "mean_difference": -0.075, "mean_absolute_difference_as_percent_of_the_mean_size": 0.0, "mean_absolute_difference_in_changes_between_members_as_percent_of_their_mean_size": 10.3}, "PBEsol against r²SCAN": {"on_each_member's_sign": {"agree": 2, "disagree": 0}, "on_each_pair's_order": {"agree": 1, "disagree": 0}, "mean_difference": 0.045, "mean_absolute_difference_as_percent_of_the_mean_size": 0.0, "mean_absolute_difference_in_changes_between_members_as_percent_of_their_mean_size": 3.4}}}, {"quantity": "shift from the substrate's own line, of a surface atom that the species has changed, in eV", "methods_and_checks": ["Plane-wave PAW DFT in VASP 6.6.1, as the difference of total energies with and without a core hole, corrected on a surface for the hole's periodic images. Each functional takes the same structure, which r²SCAN+rVV10 in our DFT code relaxed, mostly from a learned potential's proposal. Each element's binding energies are tied to one measured line, so the functionals' agreement on their size shows little, and it's their changes between members that test them. The runs have a frozen core, and on our test molecules r²SCAN's 2p shifts of Al, Si, P and S were on average 6 to 7% larger than all-electron PySCF's, by up to 0.6 eV, and some metals' were off by as large a share or more. A small shift whose initial- and final-state parts nearly cancel can be off by a larger one. A member with unlike atoms of an element gives the sort that its note names. Unless the quantity names an element, that atom can be of another element from one member to the next, as the one that binds comes first. Outside metals each face has its own zero, its vacuum level, so a change of binding energy between faces includes that of their potentials, and spectra wouldn't show it as it stands. Members can differ in their site and coverage, and their own records have the known errors."], "members": [{"member": "MoF6", "note": "3d5/2 of surface Ru bonded to 6 Al and 4 Ru, and to F of the species; its own record has a doubt; its sort is unchecked against measurements", "r²SCAN": -0.05, "RPBE": -0.05, "PBEsol": -0.03}, {"member": "WF6", "note": "3d5/2 of surface Ru bonded to 6 Al and 4 Ru, and to F of the species; its own record has a doubt; its sort is unchecked against measurements", "r²SCAN": -0.04, "RPBE": -0.04, "PBEsol": -0.02}], "agreement": {"margin": 0.1, "all methods": {"on_each_member's_sign": {"agree": 0, "disagree": 0, "too_close_to_tell": 2}, "on_each_pair's_order": {"agree": 0, "disagree": 0, "too_close_to_tell": 1}}, "RPBE against r²SCAN": {"on_each_member's_sign": {"agree": 0, "disagree": 0, "too_close_to_tell": 2}, "on_each_pair's_order": {"agree": 0, "disagree": 0, "too_close_to_tell": 1}, "mean_difference": 0.0, "mean_absolute_difference_as_percent_of_the_mean_size": null, "mean_absolute_difference_in_changes_between_members_as_percent_of_their_mean_size": null}, "PBEsol against r²SCAN": {"on_each_member's_sign": {"agree": 0, "disagree": 0, "too_close_to_tell": 2}, "on_each_pair's_order": {"agree": 0, "disagree": 0, "too_close_to_tell": 1}, "mean_difference": 0.02, "mean_absolute_difference_as_percent_of_the_mean_size": null, "mean_absolute_difference_in_changes_between_members_as_percent_of_their_mean_size": null}}}]}